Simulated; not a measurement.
{"formula": "ZnAl2O4", "space_group": "Fd-3m", "property": "band gap under pressure", "method": {"name": "r²SCAN, from cells of slightly less and more volume with the shape and atoms relaxed, at 0 K", "program": "dft", "known_error": "In our tests of r²SCAN on nine mostly stiff crystals without moments, the gap's dE/d ln V was on average 1.0 eV from the measured one and its dE/dP 7 meV per GPa, though a soft crystal's error per GPa can be many times that."}, "notes": ["The remaining notes are on the crystal's structure and ground state.", "The gap in r²SCAN is typically 20 to 30% too narrow, by our tests."], "structure": {"origin_choice": 2, "cell": {"a": 8.079}, "sites": [["Zn", "8a", 0.125, 0.125, 0.125], ["Al", "16d", 0.5, 0.5, 0.5], ["O", "32e", 0.2641, 0.2641, 0.2641]], "relaxed_in": "r²SCAN", "starting_structure": "a measured one from the Crystallography Open Database"}, "values": {"gap_slope_with_pressure_meV_per_GPa": 36.2, "gap_slope_with_log_volume_eV": -7.7, "least_direct_gap_slope_with_log_volume_eV": -7.7, "hydrostatic_bulk_modulus_GPa": 213}, "measured": ["The measured bulk modulus is 211 GPa, on a dense polycrystal (Kim et al., Journal of the Ceramic Society of Japan, 2014).", "Crystals usually soften as they warm, so a modulus that is measured at room temperature tends to lie below the true one at 0 K.", "Measured: bulk modulus 207 GPa (spinel, single crystal, 298 K, adiabatic, Brillouin scattering).", "Measured: bulk modulus 204 GPa (gahnite, isothermal, third-order Birch-Murnaghan, K' = 4.9, multi-anvil XRD).", "Measured: bulk modulus 201.7 GPa (gahnite, powder, isothermal, third-order Birch-Murnaghan, unusually high K' = 7.62)."], "ground_state": {"method": "r²SCAN", "program": "dft", "energy_above_hull_meV_per_atom": 0, "band_gap_eV": 4.77, "magnetic_order": "none"}, "notes_on_the_results": {"notes": ["With 2% less and more volume (steps of 0.02 in ln V), and the shape and atoms relaxed, the pressure changes by +4.43 and −4.08 GPa, which is a bulk modulus of 213 GPa.", "The r²SCAN gap changes by +154 meV when squeezed and by −154 meV when stretched, so dE/d ln V is −7.70 eV and dE/dP is 36.2 meV per GPa.", "The gap stays direct, so the least direct gap has nearly the same slope."]}, "run_times": {"this_property": ["r²SCAN relaxation in a fixed cell, 3 runs (14 atoms, 7×7×7 k-mesh): from 13 s (1 step) to 23 s (3 steps) on 4 vCPUs, summing to 55 s.", "r²SCAN single point with band energies, 3 runs (14 atoms, 4×4×4 k-mesh, bands at 22 k-points): 6 to 7 s each on 4 vCPUs (Intel Xeon), summing to 20 s.", "Together these used 5.0 vCPU-minutes."]}}